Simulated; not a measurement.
{"series": "Ions by the loss of X from SnIX2, in the gas", "what_changes": "the ligand X", "about": "These values are gathered from the members' own records, and the series may have further members that aren't given here. A pair of members is compared in the methods that have both. The methods disagree on it if two put it in opposite orders, each by more than any stated margin, and it's otherwise too close to tell if one is within that margin. Signs are counted likewise. A percentage is null where the mean size is within the margin. Agreement between methods doesn't show that they're right.", "quantities": [{"quantity": "the threshold at 0 K of dissociative attachment, with the electron on what is lost, in eV", "methods_and_checks": ["A threshold is the least energy that an electron has to bring for the parts at rest, with no barrier or resonance calculated, and a negative one means that the step gives out energy. Single points in PySCF, in a triple-zeta basis with diffuse functions (quadruple zeta for CCSD(T)), on ωB97X-D3(BJ) structures, with a shared spin–orbit shift and, unless the value is vertical, zero-point energy. A member may never have been made. Each ion has the lowest form that any start reached. Other isomers weren't searched for, and may lie lower. Thresholds of attachment aren't checked against measurements."], "members": [{"member": "e⁻ + SnH2I → SnHI + H⁻ (X = H)", "ωB97M-V": 0.88, "PBE0-D3(BJ)": 1.02, "r²SCAN-D4": 1.03, "B2GP-PLYP-D3(BJ)": 0.98, "CCSD(T)": 0.87}, {"member": "e⁻ + SnMe2I → SnMeI + CH3⁻ (X = Me)", "ωB97M-V": 1.36, "PBE0-D3(BJ)": 1.49, "r²SCAN-D4": 1.47, "B2GP-PLYP-D3(BJ)": 1.35, "CCSD(T)": 1.31}, {"member": "e⁻ + SnF2I → SnFI + F⁻ (X = F)", "ωB97M-V": -0.36, "PBE0-D3(BJ)": -0.29, "r²SCAN-D4": -0.14, "B2GP-PLYP-D3(BJ)": -0.48, "CCSD(T)": -0.38}, {"member": "e⁻ + SnCl2I → SnClI + Cl⁻ (X = Cl)", "ωB97M-V": -1.57, "PBE0-D3(BJ)": -1.46, "r²SCAN-D4": -1.41, "B2GP-PLYP-D3(BJ)": -1.61, "CCSD(T)": -1.59}, {"member": "e⁻ + SnBr2I → SnBrI + Br⁻ (X = Br)", "ωB97M-V": -1.76, "PBE0-D3(BJ)": -1.64, "r²SCAN-D4": -1.61, "B2GP-PLYP-D3(BJ)": -1.76, "CCSD(T)": -1.8}], "agreement": {"margin": 0.05, "all methods": {"on_each_member's_sign": {"agree": 5, "disagree": 0}, "on_each_pair's_order": {"agree": 10, "disagree": 0}}, "PBE0-D3(BJ) against ωB97M-V": {"on_each_member's_sign": {"agree": 5, "disagree": 0}, "on_each_pair's_order": {"agree": 10, "disagree": 0}, "mean_difference": 0.114, "mean_absolute_difference_as_percent_of_the_mean_size": 9.6, "mean_absolute_difference_in_changes_between_members_as_percent_of_their_mean_size": 1.8}, "r²SCAN-D4 against ωB97M-V": {"on_each_member's_sign": {"agree": 5, "disagree": 0}, "on_each_pair's_order": {"agree": 10, "disagree": 0}, "mean_difference": 0.158, "mean_absolute_difference_as_percent_of_the_mean_size": 13.3, "mean_absolute_difference_in_changes_between_members_as_percent_of_their_mean_size": 2.6}, "B2GP-PLYP-D3(BJ) against ωB97M-V": {"on_each_member's_sign": {"agree": 5, "disagree": 0}, "on_each_pair's_order": {"agree": 10, "disagree": 0}, "mean_difference": -0.014, "mean_absolute_difference_as_percent_of_the_mean_size": 4.6, "mean_absolute_difference_in_changes_between_members_as_percent_of_their_mean_size": 5.5}, "CCSD(T) against ωB97M-V": {"on_each_member's_sign": {"agree": 5, "disagree": 0}, "on_each_pair's_order": {"agree": 10, "disagree": 0}, "mean_difference": -0.028, "mean_absolute_difference_as_percent_of_the_mean_size": 2.4, "mean_absolute_difference_in_changes_between_members_as_percent_of_their_mean_size": 1.2}}}, {"quantity": "the threshold at 0 K of dissociative ionisation, in eV", "methods_and_checks": ["A threshold is the least energy that an electron has to bring for the parts at rest, with no barrier or resonance calculated, and a negative one means that the step gives out energy. Single points in PySCF, in a triple-zeta basis with diffuse functions (quadruple zeta for CCSD(T)), on ωB97X-D3(BJ) structures, with a shared spin–orbit shift and, unless the value is vertical, zero-point energy. A member may never have been made. Each ion has the lowest form that any start reached. Other isomers weren't searched for, and may lie lower. The check that follows covers only the members that are marked as within it. On 16 measured thresholds of dissociative ionisation (of halomethanes, three hydrides and three carbonyls), ωB97M-V is off by a mean of 0.25 eV (2.1%), which passes the limit of 3% that was set beforehand, as do its trends."], "members": [{"member": "e⁻ + SnH2I → SnHI⁺ + H + 2 e⁻ (X = H)", "ωB97M-V": 10.33, "PBE0-D3(BJ)": 10.2, "r²SCAN-D4": 10.26, "B2GP-PLYP-D3(BJ)": 10.14, "CCSD(T)": 10.31}, {"member": "e⁻ + SnMe2I → SnMeI⁺ + CH3 + 2 e⁻ (X = Me)", "ωB97M-V": 9.69, "PBE0-D3(BJ)": 9.56, "r²SCAN-D4": 9.43, "B2GP-PLYP-D3(BJ)": 9.52, "CCSD(T)": 9.66}, {"member": "e⁻ + SnF2I → SnFI⁺ + F + 2 e⁻ (X = F)", "ωB97M-V": 12.08, "PBE0-D3(BJ)": 12.11, "r²SCAN-D4": 12.36, "B2GP-PLYP-D3(BJ)": 12.02, "CCSD(T)": 12.15}, {"member": "e⁻ + SnCl2I → SnClI⁺ + Cl + 2 e⁻ (X = Cl)", "ωB97M-V": 11.18, "PBE0-D3(BJ)": 11.18, "r²SCAN-D4": 11.28, "B2GP-PLYP-D3(BJ)": 11.07, "CCSD(T)": 11.17}, {"member": "e⁻ + SnBr2I → SnBrI⁺ + Br + 2 e⁻ (X = Br)", "ωB97M-V": 10.51, "PBE0-D3(BJ)": 10.57, "r²SCAN-D4": 10.68, "B2GP-PLYP-D3(BJ)": 10.47, "CCSD(T)": 10.54}], "agreement": {"margin": 0.05, "all methods": {"on_each_member's_sign": {"agree": 5, "disagree": 0}, "on_each_pair's_order": {"agree": 10, "disagree": 0}}, "PBE0-D3(BJ) against ωB97M-V": {"on_each_member's_sign": {"agree": 5, "disagree": 0}, "on_each_pair's_order": {"agree": 10, "disagree": 0}, "mean_difference": -0.034, "mean_absolute_difference_as_percent_of_the_mean_size": 0.7, "mean_absolute_difference_in_changes_between_members_as_percent_of_their_mean_size": 9.6}, "r²SCAN-D4 against ωB97M-V": {"on_each_member's_sign": {"agree": 5, "disagree": 0}, "on_each_pair's_order": {"agree": 10, "disagree": 0}, "mean_difference": 0.044, "mean_absolute_difference_as_percent_of_the_mean_size": 1.6, "mean_absolute_difference_in_changes_between_members_as_percent_of_their_mean_size": 23.4}, "B2GP-PLYP-D3(BJ) against ωB97M-V": {"on_each_member's_sign": {"agree": 5, "disagree": 0}, "on_each_pair's_order": {"agree": 10, "disagree": 0}, "mean_difference": -0.114, "mean_absolute_difference_as_percent_of_the_mean_size": 1.1, "mean_absolute_difference_in_changes_between_members_as_percent_of_their_mean_size": 7.3}, "CCSD(T) against ωB97M-V": {"on_each_member's_sign": {"agree": 5, "disagree": 0}, "on_each_pair's_order": {"agree": 10, "disagree": 0}, "mean_difference": 0.008, "mean_absolute_difference_as_percent_of_the_mean_size": 0.3, "mean_absolute_difference_in_changes_between_members_as_percent_of_their_mean_size": 4.4}}}, {"quantity": "the threshold at 0 K of dissociative attachment, with the electron on what remains, in eV", "methods_and_checks": ["A threshold is the least energy that an electron has to bring for the parts at rest, with no barrier or resonance calculated, and a negative one means that the step gives out energy. Single points in PySCF, in a triple-zeta basis with diffuse functions (quadruple zeta for CCSD(T)), on ωB97X-D3(BJ) structures, with a shared spin–orbit shift and, unless the value is vertical, zero-point energy. A member may never have been made. Each ion has the lowest form that any start reached. Other isomers weren't searched for, and may lie lower. Thresholds of attachment aren't checked against measurements."], "members": [{"member": "e⁻ + SnH2I → SnHI⁻ + H (X = H)", "ωB97M-V": 0.04, "PBE0-D3(BJ)": -0.02, "r²SCAN-D4": 0.02, "B2GP-PLYP-D3(BJ)": -0.04, "CCSD(T)": 0.0}, {"member": "e⁻ + SnMe2I → SnMeI⁻ + CH3 (X = Me)", "ωB97M-V": 0.03, "PBE0-D3(BJ)": 0.02, "r²SCAN-D4": -0.13, "B2GP-PLYP-D3(BJ)": -0.03, "CCSD(T)": -0.03}, {"member": "e⁻ + SnF2I → SnFI⁻ + F (X = F)", "ωB97M-V": 1.41, "PBE0-D3(BJ)": 1.35, "r²SCAN-D4": 1.54, "B2GP-PLYP-D3(BJ)": 1.37, "CCSD(T)": 1.42}, {"member": "e⁻ + SnCl2I → SnClI⁻ + Cl (X = Cl)", "ωB97M-V": 0.23, "PBE0-D3(BJ)": 0.28, "r²SCAN-D4": 0.34, "B2GP-PLYP-D3(BJ)": 0.18, "CCSD(T)": 0.17}, {"member": "e⁻ + SnBr2I → SnBrI⁻ + Br (X = Br)", "ωB97M-V": -0.37, "PBE0-D3(BJ)": -0.2, "r²SCAN-D4": -0.14, "B2GP-PLYP-D3(BJ)": -0.29, "CCSD(T)": -0.36}], "agreement": {"margin": 0.05, "all methods": {"on_each_member's_sign": {"agree": 3, "disagree": 0, "too_close_to_tell": 2}, "on_each_pair's_order": {"agree": 8, "disagree": 0, "too_close_to_tell": 2}}, "PBE0-D3(BJ) against ωB97M-V": {"on_each_member's_sign": {"agree": 3, "disagree": 0, "too_close_to_tell": 2}, "on_each_pair's_order": {"agree": 9, "disagree": 0, "too_close_to_tell": 1}, "mean_difference": 0.018, "mean_absolute_difference_as_percent_of_the_mean_size": 16.8, "mean_absolute_difference_in_changes_between_members_as_percent_of_their_mean_size": 15.2}, "r²SCAN-D4 against ωB97M-V": {"on_each_member's_sign": {"agree": 3, "disagree": 0, "too_close_to_tell": 2}, "on_each_pair's_order": {"agree": 8, "disagree": 0, "too_close_to_tell": 2}, "mean_difference": 0.058, "mean_absolute_difference_as_percent_of_the_mean_size": 31.3, "mean_absolute_difference_in_changes_between_members_as_percent_of_their_mean_size": 24.7}, "B2GP-PLYP-D3(BJ) against ωB97M-V": {"on_each_member's_sign": {"agree": 3, "disagree": 0, "too_close_to_tell": 2}, "on_each_pair's_order": {"agree": 9, "disagree": 0, "too_close_to_tell": 1}, "mean_difference": -0.03, "mean_absolute_difference_as_percent_of_the_mean_size": 14.9, "mean_absolute_difference_in_changes_between_members_as_percent_of_their_mean_size": 9.0}, "CCSD(T) against ωB97M-V": {"on_each_member's_sign": {"agree": 3, "disagree": 0, "too_close_to_tell": 2}, "on_each_pair's_order": {"agree": 9, "disagree": 0, "too_close_to_tell": 1}, "mean_difference": -0.028, "mean_absolute_difference_as_percent_of_the_mean_size": 8.7, "mean_absolute_difference_in_changes_between_members_as_percent_of_their_mean_size": 5.6}}}]}